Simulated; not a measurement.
{"film": "amorphous Y₂Si₂O₇", "guest": "Be", "method": "Plane-wave PAW DFT in our DFT code, at Γ, in fixed periodic cells with one added atom of the guest. Many starts were proposed by a learned potential, and r²SCAN found every structure here, with a cutoff of 330 eV, coarse grids and a held total spin. Energies are single points at those structures, with a free spin and the program's search for lower electronic states, in r²SCAN, r²SCAN+rVV10 and PBEsol at 570 eV, and in HSE06 and DD-PBE0 at 510 eV. (The cutoffs are smooth, and the program's warnings quote their upper ends, 10% higher.) Another method may prefer another site, spin or path than r²SCAN's. DD-PBE0 is PBE0 with 1/ε∞ of exact exchange, here 0.32. A full shell with a wide gap was tested for a magnetic state only in r²SCAN. There is no spin–orbit coupling, and no thermal or zero-point term. A cell's highest filled and lowest empty Kohn–Sham levels are given where they lie at the guest, shifted for its images, which can put them outside the gap.", "cells": "The film is modelled by 5 periodic cells, with no surface, which were chosen from 8 for a low energy and a wide gap. They were quenched from the melt, with springs to keep hot anions from pairing: 5 by the learned potential NEP89, under 1 GPa, at a median of about 9 K/ps. The learned potential PET-MAD-S 1.6 then annealed each briefly and kept whichever of 210 or more local disturbances lowered it, and r²SCAN+rVV10 relaxed it to zero stress. This record uses 2 of them.", "check_against_measurements": "We found no measured energy of solution or charge level to check these against. Ten ions' bonds in silica, two silicate glasses and As₂Se₃ were a mean of 3.7% from those in X-ray absorption, and mostly too long, which missed our mark of 3%. The measured ions have compensating charges nearby, which these lack, and six are in a glass of another composition.", "known_errors": "Cells scatter by a median 0.14 eV, and in 10 trials another seed's first search moved the stablest energy by a mean of 0.15 eV (each about 6% of a typical one), and at worst by 0.65 eV. In cells four times as large, 9 energies at charge +1 moved by a mean of 0.02 eV (about 1%), 16 at +2 by 0.10 eV (2%), and 10 at higher charges by 0.25 eV (5%), and at worst by 0.53 eV. About a tenth of charged sites have a potential that is centred away from the guest, and can be further off. VASP's r²SCAN, at the same structures, differed from 21 energies of solution by a mean of 0.04 eV (1.5%). A search twice as hard found a site over 0.1 eV lower for 16 of 81 charges, and ended that much higher for 3. Real films have rarer and deeper sites, and other defects, than a few small cells do, and their density may differ.", "film_alone": {"atoms_in_a_cell": {"O": 70, "Si": 20, "Y": 20}, "density_g_per_cm3": 4.04, "r²SCAN_permittivity_at_Γ_as_a_median_of_three_cells": {"static": 10.99, "optical": 3.09}, "gap_at_Γ_eV": {"r²SCAN": 4.9, "r²SCAN+rVV10": 4.79, "PBEsol": 4.26, "HSE06": 6.02, "DD-PBE0": 7.46}}, "definitions": "An energy of solution is that of moving one atom from its own crystal (hcp Be, relaxed in each semilocal method on a dense mesh), or from the vacuum, to the lowest site found in a cell. Any electrons go to or from the middle of that method's gap. A real contact sets another Fermi level, and each eV higher adds the charge × 1 eV, so a negative energy needn't mean that the metal dissolves. A charge is the whole cell's, and needn't be the guest's oxidation state. Its images are corrected by Kumagai and Oba's scheme. Charges from 0 to +2 were tried. A learned potential relaxed over 100 starts in a cell, in its voids and its bonds, and at each charge r²SCAN relaxed the lowest few and some others. In cell 1 r²SCAN also started from low sites found there for Cu. In cell 2 r²SCAN also started from low sites found there for Cu. The guest replaces no atom, so a slow reaction with the film could end lower. A charge has values only if r²SCAN leaves no loose electron, hole or spin in the film in at least half of the cells, though the film's own bonds may take up or give a pair of electrons. A level under 0 or over the gap lies in a band. Two of the film's atoms count as bonded up to 0.33 Å over their covalent radii's sum, unless both are Si, Ge, B or P and they share two or more N, O or C neighbours. A bond is listed as broken or made only if their distance also changes by over 0.5 Å, and a metal's contacts with metals, Si or Ge aren't listed.", "stablest_charge_at_mid-gap": {"r²SCAN": "+2", "r²SCAN+rVV10": "+2", "PBEsol": "+2", "HSE06": "+2", "DD-PBE0": "+2"}, "its_mean_energy_of_solution_eV": {"from_its_crystal": {"r²SCAN": -2.29, "r²SCAN+rVV10": -2.43, "PBEsol": -2.12}, "from_the_free_atom": {"r²SCAN": -6.09, "r²SCAN+rVV10": -6.31, "PBEsol": -6.1, "HSE06": -6.46, "DD-PBE0": -6.76}}, "mean_charge_levels_over_the_valence_edge_eV": {"r²SCAN": {"+2/0": 3.49}, "r²SCAN+rVV10": {"+2/0": 3.47}, "PBEsol": {"+2/0": 3.09}, "HSE06": {"+2/0": 4.32}, "DD-PBE0": {"+2/0": 5.18}}, "methods_agree_on": {"the_stablest_charge": true, "the_sign_from_its_crystal": true, "the_sign_from_the_free_atom": true}, "by_charge": {"0": {"mean_from_its_crystal_eV": {"r²SCAN": -0.2, "r²SCAN+rVV10": -0.29, "PBEsol": -0.21}, "mean_from_the_free_atom_eV": {"r²SCAN": -4.0, "r²SCAN+rVV10": -4.17, "PBEsol": -4.2, "HSE06": -3.85, "DD-PBE0": -3.86}, "r²SCAN_lowest_sites": {"cell 1": {"from_its_crystal_eV": -0.68, "film's_bonds_changed": {"broken": {"Si–O": 1, "Y–O": 2}}, "neighbours_Å": "O 1.62, O 1.62, O 1.62, O 1.77", "guest's_Bader_charge_e": 1.76, "cell's_moment_μB": 0, "highest_filled_level": {"over_the_film's_valence_edge_eV": 2.1, "share_on_the_guest": 0.01}, "atoms_within_3.6_Å_of_the_guest_xyz": "O 0.59 -0.68 -1.34; O -1.42 0.77 -0.14; O 1.24 0.99 0.35; O -0.24 -1.03 1.42; Y -2.05 0.22 1.83; Si 1.07 2.35 1.27; Si 0.25 -2.08 -2.07; O 0.10 1.70 2.48; Y 2.83 0.33 -1.03; O 2.74 -1.00 1.38; O -0.03 3.23 0.26; Y -1.49 2.51 -1.46; Y 1.29 -0.44 3.05; O 1.70 1.65 -2.49; O -1.42 -2.15 -2.34; Y -0.15 -3.29 1.17; O 0.52 -3.34 -1.10"}, "cell 2": {"from_its_crystal_eV": 0.27, "film's_bonds_changed": {"broken": {"Si–O": 1, "Y–O": 2}, "made": {"Y–O": 1}}, "neighbours_Å": "O 1.49, O 1.51, O 1.60", "guest's_Bader_charge_e": 1.75, "cell's_moment_μB": 0, "highest_filled_level": {"over_the_film's_valence_edge_eV": 1.45, "share_on_the_guest": 0.01}, "atoms_within_3.6_Å_of_the_guest_xyz": "O -1.22 0.24 -0.83; O 1.07 -1.03 -0.27; O 0.56 0.99 1.13; O 0.89 1.65 -1.70; Si -0.76 1.50 1.91; Si 0.80 -2.32 -1.29; O -1.91 0.40 1.98; Y 2.77 0.63 0.67; Y -0.57 0.25 -2.93; O -1.41 2.61 0.85; O -0.81 -2.65 -1.47; Y -3.05 1.00 0.01; O 0.92 -1.52 -2.87; Y 0.15 3.39 -0.52; O 0.42 -0.82 3.41"}}}, "+2": {"mean_from_its_crystal_eV": {"r²SCAN": -2.29, "r²SCAN+rVV10": -2.43, "PBEsol": -2.12}, "mean_from_the_free_atom_eV": {"r²SCAN": -6.09, "r²SCAN+rVV10": -6.31, "PBEsol": -6.1, "HSE06": -6.46, "DD-PBE0": -6.76}, "r²SCAN_lowest_sites": {"cell 1": {"from_its_crystal_eV": -2.79, "charge_correction_in_that_eV": 0.53, "film's_bonds_changed": {"broken": {"Y–O": 10, "Si–O": 1}, "made": {"Y–O": 8, "Si–O": 1}}, "neighbours_Å": "O 1.55, O 1.60, O 1.61", "guest's_Bader_charge_e": 1.76, "cell's_moment_μB": 0, "atoms_within_3.6_Å_of_the_guest_xyz": "O 1.40 -0.11 -0.66; O -0.69 -0.99 1.06; O -0.45 1.52 -0.22; O -0.62 0.04 -2.68; O 0.65 -2.55 -0.95; Y 1.76 2.04 -1.04; Si -1.92 2.15 -0.52; O 2.33 -0.31 1.86; O 1.61 2.29 1.45; O -1.05 0.93 2.93; Y 0.55 -0.58 3.15; Y 2.68 -1.85 0.22; O -3.08 1.15 -0.02; Y -1.40 -3.03 0.34; Y 1.67 -0.99 -2.75; Y -2.82 0.04 1.85; Si 2.80 1.21 1.56"}, "cell 2": {"from_its_crystal_eV": -1.8, "charge_correction_in_that_eV": 0.63, "film's_bonds_changed": {"broken": {"Y–O": 1}, "made": {"Y–O": 2}}, "neighbours_Å": "O 1.53, O 1.55, O 1.55", "guest's_Bader_charge_e": 1.76, "cell's_moment_μB": 0, "atoms_within_3.6_Å_of_the_guest_xyz": "O -0.47 1.27 -0.72; O 1.44 -0.46 -0.31; O -0.81 -0.53 1.21; Si -0.14 0.10 2.62; O -0.66 -1.63 -2.09; Si -1.98 1.83 -0.43; O 1.25 0.90 2.27; Si 1.81 -2.12 -0.34; Y 1.63 1.58 -1.69; Y -1.61 -2.65 0.27; O 0.58 -3.11 -0.02; O -3.12 0.70 -0.38; O -2.13 2.73 0.90; Y 3.35 -0.02 1.30"}}}}, "charges_with_no_value": {"+1": "In r²SCAN an electron lies in the film, away from the guest, in most or all of the cells."}, "run_times": ["the guest's starting places, by geometry alone, 2 runs: 8 to 12 s each on 4 vCPUs (AMD EPYC 9755).", "relaxations with a learned potential, and not DFT, 12 runs (111 atoms): 4 to 26 s each on one shared H100.", "relaxations at each charge, in r²SCAN at the searches' cutoff, in our DFT code, 2 runs (111 atoms): 39 to 41 s each on one H100.", "relaxations at each charge, in r²SCAN at the searches' cutoff, in our DFT code, 5 runs (111 atoms): 38 to 191 s each on 4 vCPUs (AMD EPYC 9755).", "relaxations of the film with the guest taken out, in r²SCAN at the searches' cutoff, in our DFT code, 3 runs (110 atoms): 196 to 364 s each on 4 vCPUs (AMD EPYC 9755).", "single points in r²SCAN, with the search for lower states, in our DFT code, 2 runs (110 atoms): 103 to 184 s each on 8 vCPUs (AMD EPYC 9755).", "single points in r²SCAN, then r²SCAN+rVV10, then PBEsol, with the search for lower states, in our DFT code, 6 runs (110 to 111 atoms): 135 to 282 s each on 8 vCPUs (AMD EPYC 9755, Intel Xeon).", "single points in HSE06, then DD-PBE0, with the search for lower states, in our DFT code, 2 runs (110 atoms): 15 to 20 s each on one H200.", "single points in HSE06, then DD-PBE0, with the search for lower states, in our DFT code, 4 runs (111 atoms): 15 to 29 s each on one H100.", "the free atom in r²SCAN, in our DFT code (1 atoms): 161 s on 8 vCPUs (AMD EPYC).", "the free atom in r²SCAN+rVV10, in our DFT code (1 atoms): 165 s on 8 vCPUs (AMD EPYC).", "the free atom in PBEsol, in our DFT code (1 atoms): 28 s on 8 vCPUs (AMD EPYC).", "the free atom in HSE06, in our DFT code (1 atoms): 61 s on 8 vCPUs (AMD EPYC).", "the free atom in DD-PBE0, in our DFT code (1 atoms): 53 s on 8 vCPUs (AMD EPYC 9755).", "the guest's own crystal, relaxed in r²SCAN, in our DFT code (2 atoms): 19 s on 8 vCPUs (AMD EPYC).", "the guest's own crystal, relaxed in r²SCAN+rVV10, in our DFT code (2 atoms): 23 s on 8 vCPUs (AMD EPYC).", "the guest's own crystal, relaxed in PBEsol, in our DFT code (2 atoms): 16 s on 8 vCPUs (AMD EPYC)."]}